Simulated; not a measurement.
{"formula": "Cu3Sn", "space_group": "Cmcm", "property": "relaxed structure and ground state", "method": {"name": "SCAN", "program": "VASP 6.6.1", "in_general": "The crystal is relaxed with density functional theory in VASP, a plane-wave PAW code, using SCAN, a meta-GGA functional, with spin. DFT starts from a learned potential's guess (PET-MAD or PET-OMat) where that lies near the starting structure, and from the starting structure too where the guess goes far. A few collinear magnetic orders are tried wherever a moment survives, and the relaxation keeps the starting symmetry unless such an order lowers it. All this is at 0 K, for perfectly ordered crystals, without zero-point energy, spin–orbit coupling, a Hubbard U or long-range dispersion forces. VASP gives the energies, forces and stresses, and our own optimiser moves the atoms and the cell, with the stress corrected for the finite cutoff."}, "values": {"volume_Å3_per_atom": 13.89, "density_g_per_cm3": 9.25, "formation_energy_eV_per_atom": 0.014, "band_gap_eV": 0.0, "magnetic_order": "none"}, "structure": {"cell": {"a": 5.496, "b": 47.731, "c": 4.236}, "sites": [["Cu", "4c", 0, 0.0301, 0.25], ["Cu", "4c", 0, 0.1292, 0.25], ["Cu", "4c", 0, 0.2294, 0.25], ["Cu", "4c", 0, 0.3296, 0.25], ["Cu", "4c", 0, 0.4302, 0.25], ["Cu", "8g", 0.2351, 0.9844, 0.25], ["Cu", "8g", 0.2434, 0.5844, 0.25], ["Cu", "8g", 0.2449, 0.6845, 0.25], ["Cu", "8g", 0.2454, 0.7846, 0.25], ["Cu", "8g", 0.2474, 0.8845, 0.25], ["Sn", "4c", 0, 0.534, 0.25], ["Sn", "4c", 0, 0.6344, 0.25], ["Sn", "4c", 0, 0.7344, 0.25], ["Sn", "4c", 0, 0.8343, 0.25], ["Sn", "4c", 0, 0.9335, 0.25]], "relaxed_in": "SCAN", "starting_structure": "a measured one from the Crystallography Open Database", "before_relaxation": {"space_group": "Cmcm", "cell": {"a": 5.52, "b": 47.79, "c": 4.333}, "sites": [["Cu", "4c", 0, 0.0309, 0.25], ["Cu", "4c", 0, 0.1304, 0.25], ["Cu", "4c", 0, 0.2308, 0.25], ["Cu", "4c", 0, 0.3308, 0.25], ["Cu", "4c", 0, 0.4314, 0.25], ["Cu", "8g", 0.2385, 0.984, 0.25], ["Cu", "8g", 0.2466, 0.5841, 0.25], ["Cu", "8g", 0.2474, 0.6843, 0.25], ["Cu", "8g", 0.248, 0.784, 0.25], ["Cu", "8g", 0.2489, 0.8838, 0.25], ["Sn", "4c", 0, 0.5338, 0.25], ["Sn", "4c", 0, 0.6338, 0.25], ["Sn", "4c", 0, 0.7339, 0.25], ["Sn", "4c", 0, 0.8337, 0.25], ["Sn", "4c", 0, 0.9332, 0.25]]}}, "measured": ["Measured at 293 K: a = 5.520 Å, b = 47.790 Å and c = 4.333 Å (Müller and Lidin, Acta Crystallographica B, 2014; COD 2310774). The relaxed volume is 2.8% smaller. In the measured cell, the relaxed fractional coordinates put every atom within 0.07 Å of its measured place."], "notes_on_the_results": {"notes": ["Relaxed Cu₃Sn: space group Cmcm, 40 atoms in the primitive cell, 13.89 Å³ per atom, 9.25 g/cm³", "Neighbours: Cu1, Cu3, Cu4 and Cu6 have 8 Cu (6 at 2.53 to 2.60 and 2 at 2.91 to 2.98 Å) and 4 Sn at 2.72 to 2.78 Å [anticuboctahedron]. Cu2 and Cu5 have 8 Cu (6 at 2.56 to 2.60 and 2 at 2.97 to 2.99 Å) and 4 Sn at 2.72 to 2.76 Å [anticuboctahedron]. Cu7, Cu8, Cu9 and Cu10 have 8 Cu at 2.56 to 2.99 Å and 4 Sn at 2.68 to 2.76 Å [anticuboctahedron]. Sn1, Sn2, Sn3, Sn4 and Sn5 have 12 Cu at 2.68 to 2.78 Å [anticuboctahedron]. The shortest Sn–Sn distance is 3.78 Å.", "Formation energy: 0.014 eV per atom, from fcc Cu (space group Fm-3m) and grey Sn (space group Fd-3m).", "Magnetism: no moments. No lower state came from starting with parallel spins.", "Band gap (SCAN): none, so it is a metal. The density of states at the Fermi level, averaged over about 0.1 eV, is 0.25 per eV per atom."]}, "run_times": {"this_calculation": ["The learned potential PET-MAD, first guess at the structure, which DFT may not use (40 atoms): 15 s on 4 vCPUs (Intel Xeon).", "VASP, SCAN single point, 4 runs (40 atoms): from 25 min (25 k-points, spin-polarised, light settings) to 1.8 h (84 k-points) on 16 vCPUs, summing to 4.0 h.", "The learned potential PET-OMat, finite-difference Hessian to precondition DFT's relaxation, 2 runs (40 atoms): 12 to 28 s each on 4 vCPUs (AMD EPYC).", "VASP, SCAN relaxation, 2 runs (40 atoms): 2.0 h (84 k-points, 3 steps) and 3.6 h (49 k-points, 5 steps) on 32 vCPUs (AMD EPYC).", "VASP, SCAN single point with band energies (40 atoms, 84 k-points, bands at 65 k-points): 5.0 h on 32 vCPUs (AMD EPYC).", "Together these used 401 vCPU-hours."]}}